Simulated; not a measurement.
{"formula": "HfZr5", "space_group": "P-62m", "property": "electric field gradients and quadrupole couplings", "method": {"name": "r²SCAN", "program": "dft", "known_error": "In our tests on 74 crystals, 83 quadrupole couplings of various elements lay typically 10% from the measured ones, and within 25% four times in five, though small ones can be far off."}, "notes": ["The gradients are for atoms at rest. Vzz is the tensor's principal value of largest size. A coupling is the size of eQVzz/h, for the isotope's tabulated quadrupole moment Q (Stone, IAEA, INDC(NDS)-0833, 2021). A site's number counts its element's sites in the structure's order.", "Spin–orbit coupling is left out, which can move the gradients at and beside Hf. In our tests it moved some heavy elements' by next to nothing, and Bi's in Bi₂Se₃ by over half."], "caution": "Some of these results are doubtful; see the notes after them.", "structure": {"cell": {"a": 5.608, "c": 5.136}, "sites": [["Hf", "1a", 0, 0, 0], ["Zr", "2c", "1/3", "2/3", 0], ["Zr", "3g", 0.3298, 0, 0.5]], "relaxed_in": "r²SCAN", "starting_structure": "a calculated one from the Open Quantum Materials Database"}, "values": {"sites": {"Hf": {"Vzz_1e21_V_per_m2": 7.44, "asymmetry": 0.0, "Vzz_axis": "along c", "isotope": "177Hf", "quadrupole_coupling_size_MHz": 606, "highest_NQR_line_MHz": 130}, "Zr1": {"Vzz_1e21_V_per_m2": 5.33, "asymmetry": 0.0, "isotope": "91Zr", "quadrupole_coupling_size_MHz": 22.7, "highest_NQR_line_MHz": 6.81}, "Zr2": {"Vzz_1e21_V_per_m2": 4.25, "asymmetry": 0.14, "isotope": "91Zr", "quadrupole_coupling_size_MHz": 18.1, "highest_NQR_line_MHz": 5.41}}}, "ground_state": {"method": "r²SCAN", "program": "dft", "energy_above_hull_meV_per_atom": 27, "magnetic_order": "none"}, "notes_on_the_results": {"notes": ["At Zr1 and Zr2, a coarser mesh of k-points may change the gradient by up to a quarter, or by 0.04 × 10²¹ V/m² where it is small.", "The remaining notes are on the crystal's structure and ground state.", "Another structure of this formula, one from our own calculations in space group Pmmm, lies 27 meV per atom below the crystal."]}, "run_times": {"this_property": ["r²SCAN single point with electric field gradients (6 atoms, 3,600 k-points): 15 s on 16 vCPUs (AMD EPYC).", "r²SCAN single point with electric field gradients (6 atoms, 1,872 k-points): 30 s on 4 vCPUs (AMD EPYC).", "Together these used 6.0 vCPU-minutes."]}}